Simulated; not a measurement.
{"film": "amorphous InGaZnO₄ (cooled at 3 K/ps)", "defect": "one added H", "method": "Plane-wave PAW DFT in VASP 6.6.1, with the potentials In_d, Ga_d_GW, Zn, O and H, at 450 eV, in a periodic amorphous cell of about 72 metal atoms, made self-consistent at the one k-point (¼, ¼, ¼). Each run begins with a rough one in PBEsol, which in a charged cell gives a BRMIX warning, as it starts from neutral atoms. Every run is a single point at a structure that r²SCAN relaxed in our DFT code, in a cell that a learned potential had quenched. A defect's structure is a minimum from a search about one site. It needn't be the lowest there, nor its charge the stable one. The cell has one defect for about 100 O, and a uniform background cancels any charge. Its O are matched to the perfect film's by the least movement, which also names any vacant site, and a distance from the defect is from the nearest of that site and its H. r²SCAN and LAK are meta-GGAs, and HSE06 is a screened hybrid. A shift is a core electron's binding energy, as XPS sees it, less its element's mean in the perfect cell. An initial-state shift has no hole, and is that of the depth of r²SCAN's 1s level, for the metals too. A shift with the hole comes from the cost in total energy of taking an electron from one atom's O 1s, In 3d, Ga 2p or Zn 2p shell and out of the cell, while the valence electrons relax, without spin, and the atoms and the other core electrons are held. That cost less the 1s level's depth is set against its mean over eight O, or two atoms of that metal, drawn at random from the perfect cell, and the difference is added to the initial-state shift. A defect's cell is aligned with the perfect one on the levels of the half of the atoms that lie furthest from the defect. The atoms described are any hydroxyl's O, the nearest metal to any H on metal and, where electrons are trapped, the nearby metal or pair of metals whose spheres gain most s electrons in r²SCAN. Beside an H, those must also match the metals that hold the electrons in our DFT code. If that leaves no O or no metal, the most changed one is added, which is that within 4 Å whose 1s level the defect moves most, up or down. In, Ga and Zn count as bonded to O within 2.65, 2.35 and 2.5 Å, and to H within 2.45, 2.2 and 2.25, and H to O within 1.3.", "film's_making": "The film is modelled by 8 cubic, periodic and stoichiometric cells of 168 atoms, with no surface and no hydrogen of their own. A learned potential cooled each from a melt, at 3 K/ps from 1,900 to 700 K, at no pressure. r²SCAN relaxed the cells to zero pressure, though a cube keeps a shear stress of about 1 GPa, and aged them: it put a vacancy (neutral, and +2) or a proton at each O, or a hydride beside each metal atom, relaxed, undid that and relaxed again, and kept any form that was over 0.04 eV lower with no O–O or metal–metal bond. A wider search can still find lower ones. A sputtered or ALD film isn't made so, and its structure may differ.", "known_errors": "An initial-state shift can have the wrong sign beside a defect: in our first 450 or so defects, r²SCAN's hole added 0.4 to 1.0 eV at a hydroxyl, and took 0.3 to 1.0 eV from a metal with trapped electrons, 0.2 ± 0.1 from a hydride's metal and 0.1 ± 0.2 from an O beside a vacancy. Beside a charged defect that was alone, with no free carriers, the shifts would be roughly 0.2 eV higher for each positive charge and lower for each negative one, which can be 100% of them, and that isn't added. The few drawn atoms leave the zero of the shifts with a hole unsure by about 0.04 eV, or 8% of a shift of 0.5 eV. In five defects' cells, a cutoff of 600 eV or four k-points moved r²SCAN's shifts by at most 0.01 eV, or 2% of their mean size. Between gases, such shifts were within about 5% of those of PySCF with all electrons, though each metal had only two or three gases. No larger cell was tried, and no second code has repeated a film.", "lab_check": "Against hydroxyls' measured O 1s shifts in eight crystalline hydroxides and oxyhydroxides, r²SCAN's were 14% (0.16 eV) off on average, mostly too small, which passes our bar of 25%. LAK's and HSE06's were 12% off. In amorphous InGaZnO₄, ZnGa₂O₄ and ZnAl₂O₄, seven separations of O 1s from a metal's line, less the same in that metal's own oxide, were 92% (0.23 eV) off in r²SCAN, which misses that bar, though the sources themselves scatter by 0.1 to 0.3 eV. The shifts of metal–metal bonds in GaSe and InSe had the right sign and were 33% too small, but are too few for a test. No shift at a vacancy or a hydride was checked.", "series": "XPS shifts: added H atoms in amorphous InGaZnO₄ (cooled at 3 K/ps)", "cell": {"name": "cell 5, site 73", "atoms_with_no_defect": "In24 Ga24 Zn24 O96", "side_Å": 12.88, "film's_density_g/cm³": 5.88}, "charge": "−1", "hydrogen_is": "a hydroxyl", "atoms_within_4_Å_of_the_defect_or_described_below,_by_their_numbers_in_this_cell,_xyz_in_Å": "H 168: 0.00 0.00 0.00; O 144: 0.80 0.03 -0.65; O 140: -1.23 0.38 0.70; In 14: -0.55 2.20 -0.47; Ga 43: 0.09 -0.44 -2.41; In 23: 1.26 -2.18 0.18; O 139: -1.17 1.06 -2.29; Ga 46: -1.02 1.10 2.39; O 84: 0.35 -2.23 -1.79; Zn 49: -2.90 -0.47 0.28; O 153: 1.05 -1.71 2.19; O 73: -0.22 2.71 1.68; O 141: 2.56 1.00 1.65; In 6: 3.24 0.60 -0.33; Ga 32: 1.90 -0.23 2.86; O 72: -0.49 -3.41 0.73; O 150: 3.22 -1.53 0.04; O 98: 0.92 3.42 -1.23; O 100: 0.61 1.04 3.55; O 91: -3.29 -1.36 -1.47; Zn 67: 1.71 2.68 2.32; In 2: 2.41 2.23 -2.47", "about_this_form": ["Its H is bonded as at charge +1, and metals nearby trap the two further electrons. Except in Ga-rich films with no In, such forms nearly always lie over their site's form at +1 in HSE06, even with the Fermi level at the conduction edge."], "atoms": [{"line": "O 1s of atom 144", "is": "a hydroxyl's O", "neighbours_(and_how_many_O_each_metal_has)": "Ga at 1.96 Å (5 O), In at 2.40 Å (6 O), In at 2.53 Å (4 O), In at 2.57 Å (6 O); H at 1.026 Å", "from_the_defect_Å": 1.03, "in_the_perfect_film": "Ga at 1.98 Å (5 O), In at 2.14 Å (6 O), In at 2.34 Å (6 O), In at 2.34 Å (5 O)", "moved_from_there_Å": 1.3, "initial-state_shift_in_r²SCAN_eV": 0.49, "of_which_the_change_from_the_perfect_film_eV": 0.44, "shift_with_the_hole_eV": {"r²SCAN": 0.72, "LAK": 0.82, "HSE06": 0.71}}, {"line": "In 3d of atom 2", "is": "a metal with a share of the trapped electrons", "neighbours": "O at 2.12, 2.22, 2.27 and 2.28 Å; nearest metal In at 2.82 Å", "from_the_defect_Å": 4.11, "in_the_perfect_film": "O at 2.09, 2.14, 2.19, 2.19, 2.29 and 2.32 Å; nearest metal Zn at 2.93 Å", "moved_from_there_Å": 0.33, "s_electrons_gained_in_r²SCAN": 0.15, "initial-state_shift_in_r²SCAN_eV": -0.15, "of_which_the_change_from_the_perfect_film_eV": -0.09, "shift_with_the_hole_eV": {"r²SCAN": -0.78, "LAK": -0.8, "HSE06": -0.86}}, {"line": "In 3d of atom 6", "is": "a metal with a share of the trapped electrons", "neighbours": "O at 2.13, 2.15, 2.18 and 2.53 Å; nearest metal In at 2.82 Å", "from_the_defect_Å": 3.31, "in_the_perfect_film": "O at 2.06, 2.11, 2.12, 2.20 and 2.34 Å; nearest metal In at 3.20 Å", "moved_from_there_Å": 0.39, "s_electrons_gained_in_r²SCAN": 0.12, "initial-state_shift_in_r²SCAN_eV": 0.03, "of_which_the_change_from_the_perfect_film_eV": 0.27, "shift_with_the_hole_eV": {"r²SCAN": -0.55, "LAK": -0.59, "HSE06": -0.6}}], "other_atoms_within_4_Å": {"columns": "the atom (and its neighbours), its distance from the defect in Å, its initial-state shift in r²SCAN, and the change in that from the perfect film, in eV", "rows": ["O 140 (InGaZn) 1.47 0.31 0.27", "In 14 (6 O) 2.32 0.21 0.45", "Ga 43 (5 O) 2.45 0.38 0.30", "In 23 (6 O, was 5 O) 2.53 0.17 0.22", "O 139 (In2GaZn) 2.78 0.58 0.20", "Ga 46 (5 O) 2.83 0.29 0.13", "O 84 (InGa3, was InGa2) 2.88 0.26 0.00", "Zn 49 (4 O) 2.95 0.29 0.01", "O 153 (In2Ga) 2.97 -0.23 0.05", "O 73 (In2GaZn) 3.19 -0.05 0.12", "O 141 (InGaZn) 3.20 -0.25 0.03", "Ga 32 (4 O) 3.44 -0.08 0.17", "O 72 (In3Zn) 3.52 -0.02 0.28", "O 150 (In3) 3.56 -0.54 0.02", "O 98 (In2GaZn) 3.75 -0.19 0.37", "O 100 (InGa2Zn) 3.75 0.56 0.12", "O 91 (InGaZn) 3.86 0.09 -0.01", "Zn 67 (5 O) 3.93 -0.17 0.01"]}, "initial-state_shifts_in_r²SCAN_of_the_cell's_95_O_other_than_a_hydroxyl's": {"mean_change_from_the_perfect_film_of_the_11_within_4_Å_eV": 0.13, "greatest_eV": {"here": 0.74, "at_the_same_sites_in_the_perfect_film": 0.79}, "number_over_+0.8_eV": {"here": 0, "at_the_same_sites_in_the_perfect_film": 0}}, "rough_addition_to_the_shifts_beside_the_defect_if_it_were_alone,_with_no_background_or_free_carriers,_as_a_point_charge_in_the_film's_calculated_static_permittivity_eV": -0.21, "mean_seconds_for_one_hole_on_16_vCPUs,_with_the_last_two_starting_from_r²SCAN's_orbitals": {"the start in PBEsol": 245, "r²SCAN": 465, "LAK": 611, "HSE06": 2908}, "run_times": ["r²SCAN ground state, with core levels and field gradients, in VASP, 2 runs (168 to 169 atoms): 685 to 863 s each on 16 vCPUs (AMD EPYC, Intel Xeon).", "single points with a core hole in r²SCAN, then LAK, then HSE06, in VASP, 3 runs (169 atoms): 4,081 to 4,458 s each on 16 vCPUs (AMD EPYC, Intel Xeon).", "LAK ground state, with core levels and field gradients, in VASP (169 atoms): 881 s on 16 vCPUs (AMD EPYC).", "HSE06 ground state, with core levels and field gradients, in VASP (169 atoms): 3,299 s on 16 vCPUs (AMD EPYC)."]}